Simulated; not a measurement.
{"formula": "Ba3CdRuO6", "space_group": "R-3c", "property": "orbital make-up of the electronic states", "method": {"name": "r²SCAN, with Löwdin's projections of the states", "program": "our DFT code", "known_error": "In our tests on 61 crystals, our DFT code and VASP agreed within 0.05 eV on a centre and 1 point on a share nine times in ten, but another choice of orbitals often changes a share by 10 to 60% of itself, and typically moves a centre by 0.1 eV, or by 0.3 for an early metal's d and 0.7 for a metal's p."}, "notes": ["Our DFT code projects the states on free atoms' orbitals, made orthogonal by Löwdin's method, and our own script averages over energy, so counts and shares are approximate.", "A shell's centre is the mean energy of the middle 80% of its filled states, over all its element's atoms, and its marks are the means around their 10% and 90% points. Its count includes its share of the bonds, so a formally empty shell has one too.", "What a shell has below the lowest energy that is counted, as in the 2s bands of N, O and F, is left out, so its count can be short.", "In our tests against measurement (in arXiv:1505.05245 and arXiv:2007.11150), r²SCAN put the d states of Zn and Cd 1.6 to 3.2 eV too high.", "Energies are from the valence-band top, and states are counted down to −12 eV, or −17 for Ba 5p and Cd 4d. A shell may have gaps between its marks, so its centre is a mean and needn't be a level. Weight in a distant band can pull a mark far out, and the centre too.", "The shares of the highest filled and the lowest empty state are means over any states that are degenerate with them. Those within 0.3 eV can differ, since a flatter band nearby can outweigh that state.", "The rest of the states lies in shells that aren't named, such as most elements' outer s, or in no orbital, as between the atoms. Most metals' empty p shells aren't projected on, so their neighbours' counts and shares take in part of that weight.", "The empty d shell of Ba is projected on for the shares, and not for the counts.", "The d shell of Ba is wide enough to take in part of the neighbours' states, so its weight in the filled states can be too high.", "These states are calculated without spin–orbit coupling, which would split Ba 5p.", "The remaining notes are on the crystal's structure and ground state.", "r²SCAN can choose the wrong magnetic order, or give one to a crystal that really has none."], "caution": "The crystal's structure or ground state is in some doubt; see the notes after the results.", "values": {"filled_shells": {"Ba 5p": {"electrons_per_atom": 5.9, "centre_eV": -12.39, "lower_mark_eV": -12.8, "upper_mark_eV": -11.2}, "Cd 4d": {"electrons_per_atom": 9.9, "centre_eV": -8.38, "lower_mark_eV": -8.5, "upper_mark_eV": -7.5}, "Ru 4d": {"electrons_per_atom": 5.9, "centre_eV": -3.62, "lower_mark_eV": -5.8, "upper_mark_eV": -0.4}, "O 2p": {"electrons_per_atom": 5.1, "centre_eV": -3.36, "lower_mark_eV": -5.4, "upper_mark_eV": -1.9}}, "shares_within_0.3_eV_of_the_valence_band_top_percent": {"Ru 4d": 66, "O 2p": 23, "Ba 5d": 5, "the rest": 6}, "shares_within_0.3_eV_of_the_conduction_band_bottom_percent": {"Ru 4d": 64, "O 2p": 21, "Ba 5d": 10, "the rest": 5}, "shares_of_the_highest_filled_state_percent": {"Ru 4d": 64, "O 2p": 30, "Ba 5d": 3, "the rest": 3}, "shares_of_the_lowest_empty_state_percent": {"Ru 4d": 63, "O 2p": 18, "Ba 5d": 13, "the rest": 6}, "other_spins_edge_below_the_valence_band_top_eV": 0.55, "other_spins_edge_above_the_conduction_band_bottom_eV": 1.49, "top_and_bottom_have_opposite_spins": false}, "structure": {"cell": {"a": 10.176, "c": 11.871}, "sites": [["Ba", "18e", 0.3604, 0, 0.25], ["Cd", "6a", 0, 0, 0.25], ["Ru", "6b", 0, 0, 0], ["O", "36f", 0.0168, 0.1663, 0.3958]], "relaxed_in": "r²SCAN", "starting_structure": "a guess, made by putting other elements into another crystal's structure, and relaxing or resizing it with learned potentials"}, "ground_state": {"method": "r²SCAN", "program": "our DFT code", "energy_above_hull_meV_per_atom": 0, "magnetic_order": "ferromagnetic", "kind_of_order_is_decided_in_this_method": false}, "notes_on_the_results": {"notes": ["The highest energy at which Ba 5p holds most of the states is −11.90 eV, and the next band begins 3.30 eV above that.", "The remaining notes are on the crystal's structure and ground state.", "The magnetic order is undecided, since the lowest states are too close to rank with confidence.", "A distortion to a lower symmetry strains the crystal by up to 1.4% and shifts atoms by up to 0.07 Å, which is averaged out in the structure that is given.", "Without a U, the gap in r²SCAN of a compound with moments on an open d shell can be several times too narrow.", "The ground state leaves out spin–orbit coupling, which is strong on Ru, and can change or remove the moments, and with them the order and any gap."]}, "run_times": {"this_property": ["Our DFT code, r²SCAN single point with density of states, 2 runs (22 atoms, 4×4×4 k-mesh, 8×8×8 k-mesh for the density of states, spin-polarised): 79 s to 4.2 min each on 16 vCPUs.", "Of these, the runs added for the analysis of the shells (methods run: r²SCAN) used 21 vCPU-minutes.", "Of these, the runs added for the analysis of the band edges (methods run: r²SCAN) used 67 vCPU-minutes.", "A calculation may also rest on runs that weren't added for it."]}}